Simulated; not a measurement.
{"formula": "Li2ScInO4", "space_group": "P2/m", "property": "effective masses", "method": {"name": "r²SCAN without spin–orbit coupling or phonons, as the bare bands' conductivity masses, averaged over each edge's carriers at 300 K", "program": "The DFT code and BoltzTraP2 26.3.1", "known_error": "In our tests against HSE06 with spin–orbit coupling, r²SCAN's mean masses were 8% off for the electrons of 12 semiconductors and 13% off for the holes of nine, which were mostly too light."}, "notes": ["A carrier's mass is the harmonic mean over directions.", "The distance to the next band is the least at one k-point, among the states within 0.1 eV of the edge.", "Coordinates of k are in the reciprocal axes of the conventional cell.", "The remaining notes are on the crystal's structure and ground state.", "The gap in r²SCAN is typically 20 to 30% too narrow, by our tests."], "caution": "Some of these results are doubtful; see the notes after them.", "structure": {"cell": {"a": 5.277, "b": 3.136, "c": 5.416, "beta": 110.11}, "sites": [["Li", "1a", 0, 0, 0], ["Li", "1f", 0, 0.5, 0.5], ["Sc", "1e", 0.5, 0.5, 0], ["In", "1g", 0.5, 0, 0.5], ["O", "2m", 0.2666, 0, 0.7655], ["O", "2n", 0.262, 0.5, 0.2486]], "relaxed_in": "r²SCAN", "starting_structure": "a calculated one from the Alexandria database"}, "values": {"electron_mass_mₑ": 0.48, "electron_masses_by_direction_mₑ": {"at 6° from c": 0.38, "along b": 0.44, "at 6° from the normal to the bc plane": 0.73}, "electron_density_of_states_mass_mₑ": 0.48, "effective_density_of_conduction_states_at_300_K_per_cm3": 8.5e+18, "conduction_bottom_at": "Γ", "distance_to_the_next_conduction_band_eV": 0.83, "hole_mass_mₑ": 2.2, "hole_masses_by_direction_mₑ": {"along [10−1]": 1.7, "along [101]": 2.4, "along b": 2.7}, "hole_density_of_states_mass_mₑ": 8.1, "effective_density_of_valence_states_at_300_K_per_cm3": 5.8e+20, "valence_top_at": "zone-boundary point k = (0, 0, 0.5)", "distance_to_the_next_valence_band_eV": 0.0}, "ground_state": {"method": "r²SCAN", "program": "dft", "energy_above_hull_meV_per_atom": 54, "magnetic_order": "none"}, "notes_on_the_results": {"notes": ["HSE06 puts the valence top at Γ, so the holes' masses may differ from these."]}, "run_times": {"this_property": ["r²SCAN single point with band energies, 5 runs (8 atoms, 120 k-points): from 8 s (bands at 289 k-points) to 15 s (bands at 320 k-points) on 4 vCPUs (Intel Xeon), summing to 56 s.", "BoltzTraP2, band interpolation and Boltzmann transport (8 atoms, 6 bands, 694 irreducible k-points): 17 s on 4 vCPUs (AMD EPYC).", "Together these used 4.9 vCPU-minutes."]}}